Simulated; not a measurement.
{"formula": "PbCeF6", "space_group": "P2/c", "property": "refractive index and optical absorption", "method": {"name": "r²SCAN by independent particles, moved to HSE06's gap, without excitons, local fields, phonons or spin–orbit coupling", "program": "dft", "known_error": "In our tests on 54 crystals with direct gaps over 1.2 eV, it missed the refractive index measured below the gap by 3% on average, while Abbe numbers were about a quarter too high, and absorption near the edge was often only half the measured."}, "notes": ["If p, d or f levels of Pb form a band edge, spin–orbit coupling mixes them, which can brighten a weak or forbidden transition, though not one that parity forbids. r²SCAN misplaces the f levels of Ce, so the transitions from or to them are unreliable.", "The onsets share the error of HSE06's gap. In our three tests on gaps that end in an empty f level, HSE06 without spin–orbit coupling lay 0 to 1.1 eV above the measured optical gap.", "In our tests on five halides of Tl or Pb, HSE06's gap with the coupling was 0.4 to 1.0 eV narrower than the measured one.", "Coordinates of k are in the reciprocal axes of the conventional cell.", "The remaining notes are on the crystal's structure and ground state.", "With spin–orbit coupling a gap in r²SCAN is usually too narrow, so it needn't be nearer the real one than the gap without."], "caution": "Some of these results are doubtful; see the notes after them.", "structure": {"cell": {"a": 6.779, "b": 5.287, "c": 7.879, "beta": 120.69}, "sites": [["Pb", "2e", 0, 0.0216, 0.25], ["Ce", "2f", 0.5, 0.4764, 0.25], ["F", "4g", 0.1939, 0.3134, 0.6944], ["F", "4g", 0.245, 0.1774, 0.0828], ["F", "4g", 0.3791, 0.299, 0.4619]], "relaxed_in": "r²SCAN", "starting_structure": "a guess, made by putting other elements into another crystal's structure, and relaxing or resizing it with learned potentials"}, "values": {"refractive_index_at_long_wavelengths": 1.8, "electronic_permittivity": 3.23, "refractive_index_at_589_nm": 1.86, "refractive_index_at_589_nm_by_polarisation": {"at 15° from c": 1.82, "along b": 1.85, "at 16° from a": 1.91}, "birefringence_at_long_wavelengths": 0.07, "birefringence_at_589_nm": 0.09, "abbe_number": 14, "onset_of_direct_absorption_at_1_per_μm_eV": 3.38, "onset_above_band_gap_eV": 0.15, "onset_of_direct_absorption_at_10_per_μm_eV": 3.54, "direct_absorption_at_589_nm_per_μm": 0, "efficiency_of_an_ideal_solar_cell_0.5_μm_thick_by_direct_absorption_percent": 1.8}, "ground_state": {"method": "r²SCAN", "program": "dft", "energy_above_hull_meV_per_atom": 0, "magnetic_order": "none"}, "notes_on_the_results": {"notes": ["Every transition is moved up by 1.35 eV, which makes the least direct gap 3.25 eV, as in HSE06. That is also its band gap, to within 0.02 eV.", "The transition across r²SCAN's least direct gap, at the zone-boundary point k = (0.5, 0, 0), is forbidden or nearly so: its Kane energy 2|p|²/m is under 0.01 eV. No transition at that point up to 3.0 eV higher has a mean Kane energy of 1 eV.", "The polarisations' onsets lie close together: their spread, from where one reaches 1 per μm to where all do, is 0.03 eV.", "Up to 10 eV, the mean ε₂, smoothed by 0.1 eV, has peaks of 2.7 at 3.8 eV, 2.6 at 4.8 eV and 3.5 at 9.2 eV.", "Spin–orbit coupling, which is left out, narrows the least direct gap by 0.16 eV, and may move the onsets by as much.", "The remaining notes are on the crystal's structure and ground state.", "The crystal's relaxation moved far from the starting structure.", "Learned potentials relaxed some other structures of this formula and put them higher, and DFT didn't calculate them, so one may still be lower.", "Spin–orbit coupling narrows the gap in r²SCAN little, if at all. In our tests on such compounds of Pb, Bi or Po, that gap was typically 20 to 30% narrower than HSE06's, which may itself be too wide."]}, "run_times": {"this_property": ["HSE06 single point with band energies (16 atoms, 48 k-points, bands at 6 k-points): 97 s on 16 vCPUs (AMD EPYC).", "r²SCAN single point with independent-particle optics (16 atoms, 72 k-points, 36-point k-mesh for the optics, 143 bands, k·p interpolation between the k-points): 41 s on 4 vCPUs (AMD EPYC).", "r²SCAN single point with independent-particle optics (16 atoms, 72 k-points, 1 k-point for the optics, 48 empty bands): 53 s on 4 vCPUs (Intel Xeon).", "Together these used 32 vCPU-minutes."]}}